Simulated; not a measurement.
{"formula": "SnGeOF2", "space_group": "C2/m", "property": "Mössbauer parameters", "of": {"nucleus": "119Sn"}, "method": {"name": "r²SCAN+rVV10", "program": "dft", "known_error": "In our tests its isomer shifts missed 27 measured ones by 0.12 mm/s on average, and its splittings were typically a quarter off, and too large for tin(II)."}, "notes": ["The parameters are for atoms at rest. Velocities are for the γ ray of 23.87 keV. The splitting has the sign of eQVzz, for the excited level's tabulated quadrupole moment Q of −132 mb (Stone, IAEA, INDC(NDS)-0833, 2021).", "The isomer shift is against CaSnO₃ or SnO₂, from the density at the nucleus by a straight line that is fitted to the measured shifts of 27 sites. How well it ranks similar crystals hasn't been tested.", "Spin–orbit coupling is left out, which can move the gradients at and beside Sn. In our tests it moved some heavy elements' by next to nothing, and Bi's in Bi₂Se₃ by over half.", "The remaining notes are on the crystal's structure and ground state.", "The gap in r²SCAN+rVV10 is typically 20 to 30% too narrow, by our tests."], "values": {"sites": {"Sn": {"isomer_shift_mm_per_s": 3.29, "quadrupole_splitting_mm_per_s": 2.74, "Vzz_1e21_V_per_m2": -32.3, "asymmetry": 0.38, "Vzz_axis": "along b"}}}, "structure": {"cell": {"a": 8.972, "b": 7.93, "c": 4.856, "beta": 99.46}, "sites": [["Sn", "4g", 0, 0.2106, 0], ["Ge", "4i", 0.2717, 0, 0.5016], ["O", "4i", 0.1117, 0, 0.2104], ["F", "8j", 0.1771, 0.1693, 0.6989]], "relaxed_in": "r²SCAN+rVV10", "starting_structure": "a calculated one, made by putting other elements into a structure from the Materials Project or the Crystallography Open Database and relaxing it with the learned potential PET-OMat"}, "ground_state": {"method": "r²SCAN+rVV10", "program": "dft", "energy_above_hull_meV_per_atom": 82, "magnetic_order": "none"}, "notes_on_the_results": {"notes": ["By Löwdin's projections, Sn's valence shell holds 1.70 s and 1.32 p electrons, of which the p orbital along the axis of Vzz holds 0.65 electrons, and the two across it 0.33 each on average. These counts move charge from anions to cations, so they compare only between sites with like neighbours, and to about 0.03 electron. In our tests such counts followed large changes of a gradient, but not always those of about 10%. In a few test crystals an s electron was worth about +3.6 mm/s of shift, and a p electron −0.4."]}, "run_times": {"this_property": ["r²SCAN+rVV10 single point with electric field gradients (10 atoms, 250 k-points): 8 s on 16 vCPUs (AMD EPYC).", "r²SCAN+rVV10 single point (10 atoms, 250 k-points): 9 s on 16 vCPUs (AMD EPYC).", "Together these used 4.5 vCPU-minutes."]}}